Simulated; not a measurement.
{"formula": "C16H8F6", "space_group": "C2/c", "property": "relaxed structure and formation energy", "method": {"name": "r²SCAN+rVV10", "program": "dft", "known_error": "On molecular and organic crystals with hydrogen in our tests, none with a Hubbard U, it put 14 formation energies 0.1 eV per atom below their measured enthalpies, and made volumes 5% too small, on average. Its competing phases and elements may have used any of our builds. Put on one zero, their energies agreed within 0.13 meV per atom in nine of ten, but about one magnetic run in fifty ended in another state."}, "notes": ["The hull is built from a list of measured and predicted phases of these elements, in the same method. Most of those were relaxed by a learned potential and then loosely by DFT, which in a few left the potential's cell as it was.", "The formation energy leaves out zero-point energy, which matters with so much hydrogen.", "The cohesive energy is relative to free atoms, and not to free molecules.", "An organic compound can lie far above the hull and still keep, since its bonds change only over high barriers.", "The groups are judged by their atoms' distances, and leave out bonds to metals.", "A label such as C1 counts that element's sites, in the structure's order.", "The formation energy is relative to graphite, H₂ molecules and F₂ molecules.", "Our list of phases has no other structure of this formula, so none was compared.", "In a crystal of molecules, the gap in r²SCAN+rVV10 was typically 35 to 45% narrower than by G₀W₀ in our tests."], "structure": {"cell": {"a": 11.451, "b": 13.26, "c": 8.108, "beta": 97.29}, "sites": [["C", "4e", 0, 0.1101, 0.25], ["C", "4e", 0, 0.3195, 0.25], ["C", "8f", 0.0639, 0.1625, 0.1436], ["C", "8f", 0.0646, 0.267, 0.1448], ["C", "8f", 0.1508, 0.3736, 0.6737], ["C", "8f", 0.1577, 0.2701, 0.6712], ["C", "8f", 0.2066, 0.4319, 0.5611], ["C", "8f", 0.2213, 0.2204, 0.5567], ["C", "8f", 0.2307, 0.1142, 0.5516], ["H", "8f", 0.1033, 0.411, 0.7635], ["H", "8f", 0.1157, 0.225, 0.7585], ["H", "8f", 0.1873, 0.0696, 0.6381], ["H", "8f", 0.1999, 0.4867, 0.064], ["F", "4e", 0, 0.0097, 0.25], ["F", "4e", 0, 0.4199, 0.25], ["F", "8f", 0.1241, 0.1125, 0.0395], ["F", "8f", 0.1285, 0.3169, 0.0455]], "relaxed_in": "r²SCAN+rVV10", "before_relaxation": {"source": "a measured one from the Crystallography Open Database", "space_group": "C2/c", "cell": {"a": 11.806, "b": 13.508, "c": 8.426, "beta": 97.15}, "sites": [["C", "4e", 0, 0.1182, 0.25], ["C", "4e", 0, 0.3221, 0.25], ["C", "8f", 0.0586, 0.1688, 0.145], ["C", "8f", 0.0595, 0.271, 0.1454], ["C", "8f", 0.157, 0.374, 0.6659], ["C", "8f", 0.1615, 0.2731, 0.6657], ["C", "8f", 0.2112, 0.4291, 0.5572], ["C", "8f", 0.2222, 0.2219, 0.5551], ["C", "8f", 0.2296, 0.1171, 0.5512], ["H", "8f", 0.116, 0.4062, 0.74], ["H", "8f", 0.124, 0.2337, 0.743], ["H", "8f", 0.194, 0.0833, 0.624], ["H", "8f", 0.206, 0.4983, 0.061], ["F", "4e", 0, 0.0187, 0.25], ["F", "4e", 0, 0.4215, 0.25], ["F", "8f", 0.1145, 0.1196, 0.0403], ["F", "8f", 0.118, 0.3205, 0.0448]]}}, "values": {"formation_energy_eV_per_atom": -0.374, "energy_above_hull_meV_per_atom": 319, "cohesive_energy_eV_per_atom": 5.29, "band_gap_eV": 3.36, "gap_is_direct": true, "least_direct_gap_eV": 3.36, "density_g_per_cm3": 1.71, "volume_Å3_per_atom": 10.18, "magnetic_order": "none", "covalent_groups_of_non_metals_per_formula_unit": {"C6F6": 1, "C10H8": 1}, "dimensions_of_bonding": 0, "is_polar": false, "nearest_neighbours_Å": {"C–H": 1.08, "C–F": 1.33, "C–C": 1.37}, "neighbours": {"C1, C2, C3 and C4": "1 F at 1.33 Å and 2 C at 1.39 Å", "C5, C6, C7 and C9": "1 H at 1.08 to 1.09 Å and 2 C at 1.37 to 1.41 Å (C–C–C 120 to 121°)", "C8": "3 C (2 at 1.41 and 1 at 1.43 Å)", "H1, H2, H3 and H4": "1 C at 1.08 to 1.09 Å", "F1, F2, F3 and F4": "1 C at 1.33 Å"}, "lowest_mixture_of_other_formulas": [{"formula": "C", "share_of_atoms": 0.517}, {"formula": "HF", "space_group": "Cmc2_1", "share_of_atoms": 0.4, "formation_energy_eV_per_atom": -1.678, "structure_is_from": "our own calculations"}, {"formula": "CH4", "space_group": "I-43m", "share_of_atoms": 0.083, "formation_energy_eV_per_atom": -0.258, "structure_is_from": "the Materials Project"}], "energy_above_that_mixture_meV_per_atom": 319}, "measured": ["Measured at 180 K: a = 11.806 Å, b = 13.508 Å, c = 8.426 Å and β = 97.15° (Collings et al., New Journal of Chemistry, 2002; COD 7050995). The relaxed volume is 8.4% smaller. In the measured cell, the relaxed fractional coordinates put every atom but H within 0.15 Å of its measured place, and every H within 0.28 Å. A measured place of H is often rough, above all where it was found with X-rays, which hardly see H and put it too near the atom that it is bonded to."], "notes_on_the_results": {"notes": ["DFT reaches this structure both by itself and after a learned potential has taken the relaxation's first steps. No distortion of lower symmetry was looked for, except any that an order of spins or orbitals brings, so the crystal may be unstable against one.", "Its volume ends 8% smaller than in the measured structure from which it began. The calculation leaves out thermal and zero-point expansion.", "The strongest bonds, judged by their lengths, form separate C₁₀H₈ and C₆F₆ groups, and the shortest contact between those is H–H at 2.35 Å. That joins two of one kind of part, and not parts of different kinds. Between atoms other than H it is F–F at 3.05 Å.", "No moments survive from a start with parallel spins.", "The band gap is direct, at Γ."]}, "run_times": {"relaxation_and_ground_state": ["The learned potential PET-MAD, first guess at the structure, which DFT may not use (60 atoms): 13 s on 4 vCPUs (AMD EPYC).", "r²SCAN+rVV10 single point, 2 runs (60 atoms, 16 k-points, spin-polarised): 21 to 22 s each on 16 vCPUs (Intel Xeon).", "r²SCAN+rVV10 relaxation, 3 runs (60 atoms): from 12 s (12 k-points, 7 steps) to 52 s (16 k-points, 11 steps) on 16 vCPUs (Intel Xeon), summing to 81 s.", "r²SCAN+rVV10 single point with band energies, 2 runs (60 atoms, 16 k-points): 13 s (bands at 5 k-points) and 31 s (bands at 50 k-points) on 16 vCPUs (Intel Xeon).", "Together these used 46 vCPU-minutes."]}}